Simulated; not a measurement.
{"property": "core-level binding energies and their shifts (XPS)", "surface": "Si₀.₅Ge₀.₅(100)-(2×1), with one H on each dimer atom", "species": "NH (imidogen), after a reaction on the surface. It has become NH2 (with H from the slab, bonded to the surface's Si). Within the slab 1 Si–H bond opened.", "structure_from": "r²SCAN+rVV10 in our DFT code relaxed it, after a search with a learned potential. That search was for the whole adsorbate and met this product on the way, so other products may lie lower, and the barrier to it wasn't calculated. In that functional it lies at -4.71 eV from the clean slab and the free adsorbate.", "series": ["Core levels of the products of the adsorption of NHx on Si₀.₅Ge₀.₅(100)-(2×1), with one H on each dimer atom, changing the number of H"], "slab": "The slab was cut from the bulk crystal, with 7 atomic layers and an H-capped back. The lowest 2 layers and their H are held. Here its cell has 28 Si, 28 Ge, 25 H and N in all, on 1.22 nm², which makes 0.82 of the added species per nm². The alloy is one random arrangement, with each layer half Ge and every dimer Si–Ge, whereas Ge gathers at a real face.", "definition": "A binding energy is the energy that takes one electron out of that atom's core shell, with the other electrons relaxed and the nuclei held, as in the main line of an X-ray photoelectron spectrum (XPS). It counts from the clean face's vacuum level, with the substrate's own lines held where they are on the clean face, as spectra are aligned in practice. A measured spectrum counts from the sample's Fermi level, and so lies several eV lower, so it's the distances between the lines here, the substrate's included, that compare with one. A shift is this line less the other, so that a positive one is a higher binding energy. Its initial-state part is the change in the depth of the shell's Kohn–Sham level without a hole, and its final-state part is the rest, which is negative where the hole is better screened. Satellites, multiplets and vibrations are left out.", "method": "Plane-wave PAW DFT in VASP 6.6.1, in r²SCAN, HSE06 and PBEsol, all on that one structure, with a cutoff of 450 eV, real-space projectors, Gaussian smearing of 0.05 eV, a shifted 2×2 mesh, and the Coulomb kernel cut off across the vacuum. The PAW files are Si_GW, Ge_d, H and N_GW. Each energy is the difference of two self-consistent total energies, with and without the hole (ΔSCF). The hole is spherical and has no spin, and the rest of the core is frozen. The runs have no spin. The electron leaves the slab. Our own classical correction turns the thin slab, with a hole in every cell, into a thick solid with one hole. It treats the hole as a charge in a layered dielectric (after Komsa and Pasquarello, Phys. Rev. Lett. 110, 095505, 2013), whose permittivity is the slab's own answer to a field in r²SCAN. With a hole the bands' fillings are held, with few or no empty bands, so VASP's warnings of too few bands and of their order are expected. The energy is minimised until a step gains under 3 meV, or for at most 16 steps (twice, if those still gain over 30), in PBEsol from the ground state's orbitals, and then in each other functional from the last one's. That aims at the state which grows out of the ground state, though where the hole pulls an empty level down, electrons can drift into it. Ge's 3d shell is in the valence, so a hole in its 3p shell stands in for one in 3d. HSE06 took one point of that mesh, plus r²SCAN's change from there to the whole mesh. Charges are Bader's, from critic2, and count the hole's own. They're only a rough guide to a shift, since a hole makes its atom's basin swell, and the border between two atoms of one element moves easily. So a species' gain of Bader electrons overstates what the hole draws from the slab, most of all where its atom is bonded to the surface. A bond here is a distance within about 0.4 Å of the sum of two covalent radii.", "scale": "The calculation gives only differences, so each functional is made to match one measured line of each element, which no shift depends on: N 1s at 405.52 eV in NH3 gas (as given by Jana and Herbert, 2023); Si 2p3/2 at 107.1 eV in SiH4 gas (our estimate from the 107.3 eV that Ozaki et al., 2016 give for Si 2p, which we take for the doublet's centre); Ge 3d5/2 at 36.85 eV in GeH4 gas (our estimate from the unresolved doublet's 36.9 eV in Perry and Jolly, 1973, on a later calibration).", "known_errors": "Our lab check was on bare and ended faces of Si, Ge, diamond and SiC, small organic molecules on Si and Ge, and bare III–V faces. r²SCAN missed 31 measured shifts between two lines of one element in one sample by 0.12 eV on average, or 25% of their mean size (HSE06 by 0.12 eV and PBEsol by 0.14 eV), and by 0.6 at most, and had the right sign in 24 of the 25 of 0.2 eV or more. It missed 6 distances between lines of unlike elements by 0.17 eV on average, or 0.06% (HSE06 by 0.16 eV and PBEsol by 0.24 eV), and by 0.3 at most. In a change of those from one species or surface to another it missed by 0.23 eV, or 25% of the changes' mean size. That met our own marks. On the molecules by which we chose the PAW files, r²SCAN's shifts differed on average from those of all-electron PySCF, whose whole core relaxes, by 0.04 eV for N (1%; 8 molecules; 0.02 eV in the final-state part alone), 0.18 eV for Si (7%; 6 molecules; 0.11 eV in the final-state part alone) and 0.04 eV for Ge (1%; 5 molecules; 0.10 eV in the final-state part alone). In tests on a few insulators and semiconductors, a line moved by 0.03 eV on average and 0.16 at most with the holes twice as far apart, at the same coverage (21 holes, in PBEsol); by 0.03 eV on average and 0.10 at most with a thicker slab (9 holes, in PBEsol); by 0.01 eV on average and 0.08 at most with a finer k-mesh (15 holes, in PBEsol); by 0.03 eV on average and 0.13 at most with a cutoff of 600 eV and exact projectors (9 holes, in r²SCAN). Between our thin slabs of one compound, the distance of the substrate's own lines from each other varies by up to about 0.4 eV (0.7 in SrTiO₃). No shift of a surface species from a free molecule was checked against measurements, and such a one also has the error of the face's vacuum level. The lines are for this coverage, and include the field of the species in the other cells. In three PBEsol tests outside metals, a quarter of the coverage moved a line by 0.14 to 0.37 eV, or 14 to 27% of the species' change to the vacuum level. A line also depends on its structure: bonds 0.02 Å shorter moved one molecule's Hf 4f by 0.22 eV.", "substrate": {"about": "Its own lines are of a hole on one atom near the clean slab's middle, which is only 4 Å under its outermost atoms, moved by their initial-state shifts to the mean of that element's atoms there.", "binding_energy_eV": {"Si 2p3/2": {"r²SCAN": 103.95, "HSE06": 104.0, "PBEsol": 104.08}, "Ge 3d5/2": {"r²SCAN": 33.63, "HSE06": 33.68, "PBEsol": 33.69}}, "standard_deviation_of_those_atoms'_levels_in_r²SCAN_eV": {"Si": 0.18, "Ge": 0.12}, "electronic_permittivity_in_the_slab's_middle_in_r²SCAN": 12.2, "change_of_the_vacuum_level_from_the_clean_face's_in_r²SCAN_eV": -0.3}, "lines": [{"line": "N 1s", "atom": "N1", "which_is": "N in NH2, bonded to 2 H, and to Si of the surface", "atoms_like_it_with_itself": 1, "bond_lengths_ang": {"H": [1.01, 1.01], "surface Si": [1.72]}, "height_over_the_clean_face's_outermost_heavy_atom_ang": 1.5, "binding_energy_eV": {"r²SCAN": 403.07, "HSE06": 403.03, "PBEsol": 403.06}, "shifts": [{"from": "free NH3's N bonded to 3 H", "eV": {"r²SCAN": -2.45, "HSE06": -2.49, "PBEsol": -2.46}, "initial-state_part_in_r²SCAN_eV": 0.68, "final-state_part_in_r²SCAN_eV": -3.13}], "in_r²SCAN": {"bader_charge_without_and_with_the_hole_e": [-1.63, -1.38], "species'_gain_of_bader_electrons_with_the_hole": 0.24, "correction_for_the_hole's_images_already_included_eV": 2.55}}, {"line": "Si 2p3/2", "atom": "Si2", "which_is": "surface Si bonded to 3 Ge, and to N of the species", "atoms_like_it_with_itself": 1, "bond_lengths_ang": {"Ge": [2.38, 2.39, 2.47], "species N": [1.72]}, "height_over_the_clean_face's_outermost_heavy_atom_ang": 0.0, "binding_energy_eV": {"r²SCAN": 104.57, "HSE06": 104.61, "PBEsol": 104.63}, "shifts": [{"from": "the substrate's own line", "eV": {"r²SCAN": 0.62, "HSE06": 0.61, "PBEsol": 0.55}, "initial-state_part_in_r²SCAN_eV": 0.32, "final-state_part_in_r²SCAN_eV": 0.3}], "in_r²SCAN": {"bader_charge_without_and_with_the_hole_e": [1.19, 0.39], "correction_for_the_hole's_images_already_included_eV": 2.26}}], "agreement_of_the_functionals": {"shifts_whose_sign_they_agree_on": 2, "shifts_whose_sign_they_disagree_on": 0, "their_mean_span": "0.06 eV, or 4% of the shifts' mean size"}, "clean_face's_top_atoms'_binding_energies_in_r²SCAN_eV": ["Si bonded to H and 3 Ge, 0.0 Å deep: 104.17", "Si bonded to H, Si and 2 Ge, 0.1 Å deep: 104.14", "Si bonded to H, 2 Si and Ge, 0.1 Å deep: 104.13", "Si bonded to Si and 3 Ge, 1.3 Å deep: 103.95"], "structure": {"about": "In Å, with z along the outward normal. The atoms with lines are numbered, and the rest of the species and the slab's nearest atoms follow.", "cell_ang": [[11.067, 0.0, 0.0], [0.0, 11.067, 0.0], [0.0, 0.0, 22.0]], "atoms": ["N1 0.00 0.00 0.00", "Si2 -0.51 0.60 -1.53", "H -0.61 -0.61 0.52", "H 0.53 0.59 0.62", "Ge 1.28 1.57 -2.76", "Ge -1.44 -1.17 -2.84", "Ge -2.25 2.35 -1.56", "H -2.89 -2.42 -0.09", "H -2.69 2.72 -0.13", "H 2.65 3.12 -0.12"]}, "run_times": ["the ground state of a slab in VASP, in PBEsol and then r²SCAN, with its answer to a field (82 atoms): 515 s on 16 vCPUs (AMD EPYC).", "the ground state of a slab in VASP, in PBEsol and then r²SCAN and then HSE06 (82 atoms): 984 s on 16 vCPUs (AMD EPYC).", "a core hole of a slab in VASP, in PBEsol and then r²SCAN, 2 runs (82 atoms): 365 to 412 s each on 16 vCPUs (AMD EPYC, Intel Xeon).", "a core hole of a slab in VASP, in PBEsol and then r²SCAN and then HSE06, 2 runs (82 atoms): 624 to 944 s each on 16 vCPUs (AMD EPYC, Intel Xeon)."]}